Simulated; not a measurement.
{"title": "Diffusion of K through NbAl₃, by Al vacancies", "series": ["Guests in NbAl₃, on the Al site", "K in intermetallic compounds, on a host atom's site"], "method": "Plane-wave PAW DFT in our DFT code, in a neutral periodic cell of the ideal crystal, of fixed size, at 0 K, with no zero-point energy or spin–orbit coupling. The learned potential PET-OMat-S 1.0 proposed starting structures, and gives none of the values. r²SCAN relaxed them with quicker settings: a 2×2×2 k-mesh, a smearing of 0.2 eV, coarser grids, larger cores for a host's late metals, and plane waves that fade out around 390 eV. r²SCAN's energies are single points at those structures, on a 6×6×5 mesh (interpolated from a coarser one) with that cutoff at 390 eV and a search for lower electronic and magnetic states, and are extrapolated from a smearing of 0.1 eV to none. PBEsol, RPBE and optB86b-vdW gave single points on the coarse mesh, with spin only where r²SCAN has moments and with those structures stretched to each one's own lattice, and take r²SCAN's correction for the mesh.", "search": "The potential found 15 forms and tried 49 paths between them. r²SCAN then made 18 relaxations, screened the saddles that could matter by single points, and made 9 climbing-image elastic bands, from bent starts. No saddle's vibrations were calculated. The search allows one vacancy, within 5.2 Å of the guest, and at most one host atom on a wrong site, so it leaves out clusters of vacancies. This is diffusion through the perfect lattice, while in a real film grain boundaries are often much faster.", "definitions": "The migration barrier is the highest saddle of the lowest path found on which the guest can travel without end, over the defect's lowest form. The pair has to travel as a whole, so the vacancy must also get round the guest, or leave it and come back. A binding energy is positive where the two attract. The activation energies are the highest saddle over the lone guest on its site, with and without the cost of making the vacancy, and hold at low temperature while few guests are paired. But where a vacancy costs less than the binding energy, most guests on these sites are paired in equilibrium, so the one with equilibrium vacancies counts from the pair, and equals the migration barrier. Clusters aren't allowed for. A guest that prefers another sort of site has to pay that difference too. A removed host atom goes to a reservoir at either of two limits. Each is where the host meets that pure element (body-centred cubic Nb; face-centred cubic Al) or, if that comes first, where the other element's vacancies cost nothing. Each method has its own limits, which are named as in r²SCAN. These are outer bounds, which ignore antisites, the host's other compounds and any that the guest would form. A relaxation volume is by how much the defect would swell the crystal at a fixed shape (which the bulk modulus also assumes), and directions are on the conventional cell's three axes.", "known_errors": "Against measurements, the main method's activation energies with equilibrium vacancies, taken at a pure element's chemical potential or midway between the two and not at these records' narrower limits, were 51% off on average (2.25 eV, and at worst 101% too high, for Mo in MoSi₂) for 10 cases in TiC, ZrC, NbC, NiAl, MoSi₂, TiSi₂, CoSi₂ and TiN, and 9 were too high. That misses our mark for the values. The other functionals erred alike. The cell's size and the search's limits explain a part. The rest, which wasn't tested, is probably that real samples are off stoichiometry, and diffuse by clusters of defects or along boundaries. So diffusion in a real film may be many decades faster. The barrier wasn't checked apart from the other terms. In tests, a final mesh 1.6 times as dense moved 9 barriers by 0.01 eV on average (0.4% of their size, and 0.03 eV at most), and 21 vacancies' formation energies by 0.03 eV on average (1.4% of their size, and 0.13 eV at most). Cells of twice the size moved 14 barriers by 0.09 eV on average (3.0% of their size, and 0.39 eV at most), and 12 vacancies' formation energies by 0.07 eV on average (2.3% of their size, and 0.29 eV at most). VASP in our DFT code's place moved 7 barriers by 0.01 eV on average (0.3% of their size, and 0.02 eV at most), and 4 vacancies' formation energies by 0.01 eV on average (0.3% of their size, and 0.02 eV at most). The search can miss a lower path or form. Of 53 routes that a test searched again, twice as hard and with other potentials, 4 ended with a saddle or a resting form over 0.1 eV lower, and 2 with one that much higher, by up to 23% of the barrier. Binding energies are less sure in proportion. The denser mesh moved 7 of them by 0.03 eV on average (9% of their size, and 0.06 eV at most), and the larger cells moved 10 by 0.04 eV (10%, and 0.14 eV at most).", "doubts": ["Some of these results are doubtful; see the notes after them."], "host": {"name": "NbAl₃", "structure": "TiAl₃ type", "space_group": "I4/mmm (139)", "r²SCAN lattice constants, Å": [3.835, 3.835, 8.579], "r²SCAN bulk modulus, GPa": 136, "supercell": "108 sites, at least 11.5 Å from their images", "formation energy, eV per atom": {"r²SCAN": -0.48, "PBEsol": -0.42, "RPBE": -0.42, "optB86b-vdW": -0.42}, "r²SCAN mean Bader charges, e": {"Nb": -0.58, "Al": 0.19}, "r²SCAN chemical potentials, in eV from the pure elements'": {"Nb-rich": {"Nb": 0.0, "Al": -0.64}, "Al-rich": {"Nb": -1.93, "Al": 0.0}}}, "values": {"migration barrier, eV": {"r²SCAN": 1.98, "PBEsol": 1.89, "RPBE": 1.74, "optB86b-vdW": 1.77}, "vacancy's formation energy, eV": {"against pure Al": {"r²SCAN": 2.42, "PBEsol": 2.29, "RPBE": 2.06, "optB86b-vdW": 2.18}, "Nb-rich": {"r²SCAN": 1.78, "PBEsol": 1.73, "RPBE": 1.5, "optB86b-vdW": 1.62}, "Al-rich": {"r²SCAN": 2.42, "PBEsol": 2.29, "RPBE": 2.06, "optB86b-vdW": 2.18}}, "activation energy with equilibrium vacancies, eV": {"Nb-rich": {"r²SCAN": 3.22, "PBEsol": 3.26, "RPBE": 2.98, "optB86b-vdW": 3.06}, "Al-rich": {"r²SCAN": 3.86, "PBEsol": 3.82, "RPBE": 3.54, "optB86b-vdW": 3.62}}, "binding energy of the lowest pair, eV": {"r²SCAN": 0.54, "PBEsol": 0.36, "RPBE": 0.26, "optB86b-vdW": 0.33}, "activation energy at a fixed concentration of vacancies, eV": {"r²SCAN": 1.44, "PBEsol": 1.53, "RPBE": 1.48, "optB86b-vdW": 1.44}, "the path's highest hop that moves the guest": {"in which": "an atom of Al moves 2.67 Å and the guest moves 1.82 Å", "its top over the lowest pair, eV": {"r²SCAN": 1.35, "PBEsol": 1.18, "RPBE": 1.03, "optB86b-vdW": 1.1}}, "directions": "That barrier is for travel within the (0 0 1) plane or any equivalent. A vacancy that goes further than 5.2 Å from the guest wasn't tried, and might open more directions at that barrier.", "migration barrier in all three dimensions (an upper bound), eV": {"r²SCAN": 2.66, "PBEsol": 2.41, "RPBE": 2.3, "optB86b-vdW": 2.3}, "agreement": "r²SCAN, PBEsol, RPBE and optB86b-vdW put the migration barrier from 1.74 to 1.98 eV, a spread of 12% of r²SCAN's value."}, "rates": {"about": "Each is log₁₀ of a rate in s⁻¹, as ν exp(−E/kT) with that functional's energy. ν is 6.6 THz, the frequency in a sine-shaped well of the limiting hop's r²SCAN height, length and mass. That leaves out the entropy and the number of equivalent hops, which can add two or more decades, and an error of 0.1 eV is 0.75 decades at 400 °C.", "one pair's passages over the highest saddle": {"100 °C": {"r²SCAN": -13.9, "PBEsol": -12.7, "RPBE": -10.7, "optB86b-vdW": -11.1}, "400 °C": {"r²SCAN": -2.0, "PBEsol": -1.3, "RPBE": -0.2, "optB86b-vdW": -0.4}, "800 °C": {"r²SCAN": 3.5, "PBEsol": 4.0, "RPBE": 4.6, "optB86b-vdW": 4.5}}}, "the lowest form, in r²SCAN": {"form": "The guest lies off the sites, 1.35 Å from the nearest. Empty sites: Al (1.4 Å from the guest), Al (1.4 Å from the guest).", "guest's nearest atoms' distances, Å": {"Nb": [2.62, 2.63], "Al": [2.85, 2.85, 3.06, 3.06, 3.06, 3.06]}, "guest's Bader charge, e": 0.48, "guest's Bader volume, Å³": 14.8, "guest's moment, μB": 0.0, "relaxation volume, Å³": 8.4, "atoms around the guest (x y z from it, Å)": "Nb -0.98 0.98 -2.23; Nb 0.98 -0.99 2.24; Al -1.00 0.99 2.47; Al 1.00 -1.00 -2.47; Al -0.96 2.90 0.02; Al 2.90 -0.96 -0.02; Al -2.91 0.95 0.02; Al 0.95 -2.91 -0.02"}, "the highest saddle, in r²SCAN": {"on a hop in which": "an atom of Al moves 2.56 Å", "that atom's nearest atoms' distances, Å": {"Al": [2.45, 2.45, 2.7], "Nb": [2.72, 2.72, 3.13], "K": [3.11]}, "guest's nearest atoms' distances, Å": {"Nb": [2.75, 2.75, 3.1, 3.37], "Al": [2.81, 2.81, 3.0, 3.0, 3.0, 3.11, 3.19, 3.19, 3.5]}, "guest's moment, μB": 0.0, "relaxation volume, Å³": 14.6, "atoms around the guest (x y z from it, Å)": "Nb 0.28 2.07 1.78; Nb 0.28 -2.07 1.78; Al -1.80 2.10 -0.45; Al -1.80 -2.10 -0.44; Al 2.22 -1.97 -0.41; Al 2.22 1.97 -0.41; Al 2.13 0.00 2.12; Nb -1.72 0.00 -2.58; Al -1.05 0.00 2.93; Al 0.25 -1.92 -2.54; Al 0.25 1.92 -2.54; Nb 2.20 0.00 -2.56"}, "path": {"about": "Energies here are r²SCAN's with the quicker settings, over form A, which is the lowest with the final ones. These hops can be repeated without end, and each round advances the guest by 2.71 Å along [1 -1 0] on average.", "forms": {"A": {"energy, eV": 0.0, "form": "The guest lies off the sites, 1.35 Å from the nearest. Empty sites: Al (1.4 Å from the guest), Al (1.4 Å from the guest)."}, "B": {"energy, eV": 0.41, "form": "The guest lies off the sites, 1.03 Å from the nearest. Empty sites: Al (1.0 Å from the guest), Al (1.8 Å from the guest)."}, "C": {"energy, eV": 1.65, "form": "The guest is on a site of Al, 0.21 Å from its centre. Empty site: Al (4.1 Å from the guest)."}, "D": {"energy, eV": 0.54, "form": "The guest is on a site of Al, 0.04 Å from its centre. Empty site: Al (5.0 Å from the guest)."}}, "hops": [{"from": "B", "to": "C", "in which": "an atom of Al moves 2.56 Å", "top, eV": 1.99}, {"from": "C", "to": "B", "in which": "an atom of Al moves 2.56 Å", "top, eV": 1.99}, {"from": "B", "to": "D", "in which": "an atom of Al moves 2.67 Å and the guest moves 1.82 Å", "top, eV": 1.4}, {"from": "D", "to": "B", "in which": "an atom of Al moves 2.67 Å and the guest moves 1.82 Å", "top, eV": 1.4}]}, "notes_on_the_results": {"doubts": ["A host atom's hop limits the path, and atoms can take wrong sites well under its top. Cycles with two host atoms on wrong sites weren't tried, so the barrier is an upper bound."]}, "run_times": ["r²SCAN relaxation of the perfect supercell, in our DFT code (108 atoms): 38 s on 16 vCPUs (AMD EPYC).", "r²SCAN single points at the full cutoff, on the fine mesh with a search for lower electronic states, and on the coarse mesh, in our DFT code, 7 runs (107 to 108 atoms): 24 to 62 s each on one H100.", "single points in PBEsol, RPBE, optB86b-vdW, in our DFT code, 4 runs (107 to 108 atoms): 8 to 30 s each on one H100.", "relaxations of a reference crystal or molecule in each functional, in our DFT code, 8 runs (1 to 4 atoms): 5 to 50 s each on 8 vCPUs (AMD EPYC, Intel Xeon).", "a search for forms and paths with the learned potential PET-OMat-S 1.0, which only proposes structures (107 atoms): 278 s on 8 vCPUs (Intel Xeon).", "a stretch of the search for the lowest path, which is many r²SCAN relaxations and elastic bands, in our DFT code (107 atoms): 133 s on one H100.", "a search for single sites' forms with the learned potential PET-OMat-S 1.0, which only proposes structures, 2 runs (107 to 108 atoms): 62 to 276 s each on 4 vCPUs (AMD EPYC).", "r²SCAN relaxations of one site, in our DFT code, 2 runs (107 to 108 atoms): 105 to 128 s each on 8 vCPUs (AMD EPYC, AMD EPYC 9755)."]}